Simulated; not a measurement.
{"series": "The residual resistivity of aluminides with Ti on sites of Al, about 3 for each 100 of all the crystal's sites", "what_changes": "the host", "about": "These values are gathered from the members' own records, and the series may have further members that aren't given here. A pair of members is compared in the methods that have both. The methods disagree on it if two put it in opposite orders, each by more than any stated margin, and it's otherwise too close to tell if one is within that margin. Signs are counted likewise. A percentage is null where the mean size is within the margin. Agreement between methods doesn't show that they're right.", "quantities": [{"quantity": "the residual resistivity, in µΩ·cm", "methods_and_checks": ["The Kubo–Greenwood formula on plane-wave DFT in VASP, with our own extrapolation from an added scattering rate η to none, in three random supercells of about 200 sites, with their atoms at rest after relaxations by a learned potential and then PBEsol. The cells' scatter leaves a value unsure by several per cent or more, in all the methods alike, so close members' order is unsure. We didn't calculate whether a crystal would hold so much disorder. We compared about 680 of our results with about 3 defects for each 100 sites, in PBEsol, with the dilute limit by another method and program, which they needn't match exactly. In hosts with ample carriers, about 530 defects with no spin gave a median of 0.99 times that limit, with four fifths between 0.78 and 1.22 times, and all between 0.3 and 2.5. Another 70 weak scatterers, whose limit is under 5 µΩ·cm, gave 0.8 to 2.3 times, and 34 that were run with spin 0.2 to 1.9. In semimetals and other hosts with few carriers, 46 gave 0.1 to 3.3 times. That leaves out the cases that we call unresolved and ten whose guests lay in another place, and no larger amount was compared. The functionals share these errors, so their spread is no bound on them. This method narrowly passed its lab check on crystals. r²SCAN (or PBEsol, for three with moments) was off by a factor of 1.32 on average, where our limit for passing is 1.35, against the measured residual resistivities of 21 crystals with 2 to 26% of vacancies or solutes. It gave 0.6 to 1.3 times the measured value, but 3.5 times for one nitride whose perfect crystal is unstable. It put in the right order all ten pairs that differ only in amount, and whose measured values differ by over 20%. None had interstitials or exchanged atoms, and none was of NiAl, TiN, Ru, Mo, Rh or Ir."], "members": [{"member": "CuAl2 (θ phase), with 2.9 for each 100 of all its sites, which is 4% of its Al sites", "r²SCAN": 31.4, "PBEsol": 30.4, "LDA": 30.3}, {"member": "IrAl (CsCl type), with 2.8 for each 100 of all its sites, which is 6% of its Al sites", "note": "In r²SCAN, PBEsol and LDA a higher range of η moves the value by over 20%. Spin–orbit coupling, which these values lack, raised the resistivity of a lone defect of their sort by 33% in our other runs.", "r²SCAN": 44.9, "PBEsol": 44.5, "LDA": 45.7}, {"member": "NiAl (CsCl type), with 2.8 for each 100 of all its sites, which is 6% of its Al sites", "r²SCAN": 19.2, "PBEsol": 20.4, "LDA": 21.0}, {"member": "RhAl (CsCl type), with 2.8 for each 100 of all its sites, which is 6% of its Al sites", "note": "In r²SCAN, PBEsol and LDA a higher range of η moves the value by over 20%.", "r²SCAN": 39.6, "PBEsol": 40.2, "LDA": 40.7}, {"member": "RuAl (CsCl type), with 2.8 for each 100 of all its sites, which is 6% of its Al sites", "r²SCAN": 9.0, "PBEsol": 9.3, "LDA": 9.4}], "agreement": {"margin": 2.0, "all methods": {"on_each_member's_sign": {"agree": 5, "disagree": 0}, "on_each_pair's_order": {"agree": 10, "disagree": 0}}, "PBEsol against r²SCAN": {"on_each_member's_sign": {"agree": 5, "disagree": 0}, "on_each_pair's_order": {"agree": 10, "disagree": 0}, "mean_difference": 0.14, "mean_absolute_difference_as_percent_of_the_mean_size": 2.4, "mean_absolute_difference_in_changes_between_members_as_percent_of_their_mean_size": 5.9}, "LDA against r²SCAN": {"on_each_member's_sign": {"agree": 5, "disagree": 0}, "on_each_pair's_order": {"agree": 10, "disagree": 0}, "mean_difference": 0.6, "mean_absolute_difference_as_percent_of_the_mean_size": 3.6, "mean_absolute_difference_in_changes_between_members_as_percent_of_their_mean_size": 7.0}}}]}